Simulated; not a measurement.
{"formula": "YTaO4", "space_group": "I4_1/a", "property": "point defect", "of": {"defect": "Zr on Y's site"}, "method": {"name": "HSE06 supercell at one k-point, with the atoms held where r²SCAN left them after a search in PBEsol, and corrected for its size", "program": "VASP 6.6.1, with our DFT code for the band gap and the permittivities, and pydefect 0.10.1 for the correction"}, "notes": ["Charges from +1 to −3 were calculated, in a supercell of 60 atoms whose images lie 9.9 Å apart. There, at one mean-value k-point, away from Γ, VASP relaxed 19 defect structures with PBEsol, and then, with r²SCAN, the best at each charge that the defect held. A relaxation stops, often at its first step in the second functional, once it is predicted to gain under 4 meV more in the first or 8 meV in the second, and that gain is counted. One that runs out of steps may have up to 50 meV left. The size correction (after Kumagai and Oba) uses a static permittivity of 15 to 21 by axis.", "Where Zr has a partly filled d or f shell, its levels are less sure, since its structures and spins come from semilocal functionals, and a hybrid too can misplace such a shell.", "Each charge's spin was chosen at a k-point that splits degenerate levels, and in PBEsol unless another came close there, so a higher one may be the true one. Only the nearest neighbours are listed, so longer bonds may be left out.", "In such a compound of Ta, HSE06's gap may be too wide as well as too narrow, and the levels' depths err with it.", "The remaining notes are on the crystal's structure and ground state.", "In a wide-gap oxide of Ti, V, Nb, Ta, Mo or W, the gap in r²SCAN is typically 0 to 15% below the measured edge of absorption, by our tests."], "caution": "Some of these results are doubtful; see the notes after them.", "structure": {"origin_choice": 2, "cell": {"a": 5.198, "c": 10.96}, "sites": [["Y", "4a", 0, 0.25, 0.125], ["Ta", "4b", 0, 0.25, 0.625], ["O", "16f", 0.1793, 0.0015, 0.7156]], "relaxed_in": "r²SCAN", "starting_structure": "a guess, made by putting other elements into another crystal's structure, and relaxing or resizing it with learned potentials"}, "values": {"host_band_gap_eV": 6.06, "stable_charges": null, "transition_levels": [{"charges": "+1/0", "above_valence_band_eV": 5.21, "below_conduction_band_eV": 0.85}, {"charges": "0/-3", "above_valence_band_eV": null, "below_conduction_band_eV": null}]}, "ground_state": {"method": "r²SCAN", "program": "our DFT code", "energy_above_hull_meV_per_atom": 15, "magnetic_order": "none"}, "notes_on_the_results": {"notes": ["VASP then ran HSE06 on five of the defect's structures and on the perfect cell, with the atoms held. Those are the states that were stable in r²SCAN or might become so, with any other spin that lay lowest in PBEsol but that neither of the two could hold, and the hybrid hasn't tested any other charge. The valence-band top is the perfect cell's highest level, moved by r²SCAN's step from its k-point to the true top, and the gap of 6.1 eV is HSE06's by our DFT code. These values leave out spin–orbit coupling, which narrows the ground state's gap by 0.02 eV.", "The study in r²SCAN has these doubts. The closed shell at a charge of −1 came out unstable beside a stable open one, from whose structure it wasn't started. So a lower form or spin of it may have been missed, and its energy and levels aren't settled. The hybrid ran only on its structures, so a level beside a charge of −1 isn't settled here either.", "As the Fermi level rises through the gap, the defect's charge seems to go from +1 to 0, then −3. (+1/0) lies 5.21 eV above the valence-band top and 0.85 eV below the conduction-band bottom. (0/−3) isn't settled, and came out 5.37 eV above the valence-band top and 0.68 eV below the conduction-band bottom. It takes more than one electron at once (negative U), and there the charge −1 lies 0.44 eV higher and −2 lies 0.29 eV higher.", "Counting from the valence-band top, the study from r²SCAN's energies, in the same gap, has (+1/0) at 5.20 eV; (0/−3) at 5.35 eV. Not all of that study's levels are settled.", "At a charge of +1, it has 8 O at 2.19 to 2.28 Å, where Y had 8 O at 2.34 to 2.37 Å. At a charge of 0, with one unpaired electron and 81% of the atoms' spin on one Zr, it has 8 O at 2.27 to 2.32 Å, where Y had 8 O at 2.34 to 2.37 Å. At a charge of −3, it has 8 O at 2.09 to 2.42 Å, where Y had 8 O at 2.34 to 2.37 Å, and one Ta atom has moved 0.8 Å off its site.", "The remaining notes are on the crystal's structure and ground state.", "The crystal lies 15 meV per atom above another structure of this formula, a measured one (COD 1535553) in space group P2/c."], "on_the_method": {"known_error": "Twenty donors' levels were 0.13 eV from measured ones on average, but the eight deeper than 0.1 eV were 0.3 off and the worst 1.2."}}, "run_times": {"this_property": ["Our DFT code, r²SCAN single point (12 atoms, 75 k-points): 7 s on 4 vCPUs (Intel Xeon).", "Our DFT code, HSE06 single point with band energies (12 atoms, 32 k-points, bands at 4 k-points): 28 s on 16 vCPUs (Intel Xeon).", "Our DFT code, r²SCAN single point with band energies (12 atoms, 128 k-points, bands at 4 k-points): 9 s on 4 vCPUs (Intel Xeon).", "Our DFT code, r²SCAN DFPT Γ-point phonons, permittivity and Born charges with their ground state (12 atoms, 75 k-points, further k-points of its own for the field's response): 15 s on 16 vCPUs (AMD EPYC).", "pydefect, finite-size charge corrections, 24 runs: 2 to 6 s each on 4 vCPUs, summing to 69 s.", "Its runs, timed or not, include those on the perfect crystal, and the semilocal search for the defect's structures."]}}